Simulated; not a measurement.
{"formula": "Fe", "space_group": "Fm-3m", "property": "lattice thermal conductivity", "of": {"temperature_K": 300}, "method": {"name": "harmonic phonons by finite displacements in r²SCAN", "program": "Our DFT code for the forces and phonopy 4.13 for the interpolation, with our own scripts for the force constants and sums", "known_error": "In our tests of r²SCAN, 11 of 136 crystals with a measured structure had an imaginary mode, and in 7 crystals whose lowest mode was at 20i to 73i cm⁻¹, VASP's lay within 9 cm⁻¹ of it."}, "notes": ["The electrons are smeared by 0.15 eV, which weakens any anomaly that comes from the Fermi surface.", "The k-points can move a metal's low modes far: in our tests a denser mesh raised one by half in one metal, and made a large imaginary one real in another.", "Wavevectors q are in the reciprocal axes of the conventional cell.", "The remaining notes are on the crystal's structure and ground state.", "A real form can lie above another if it is made at high pressure or temperature. DFT can also misrank two forms, as r²SCAN puts rutile above anatase, and hcp Co above bcc.", "r²SCAN can give a metal moments that are too large, or that the real one lacks, and can choose the wrong order."], "caution": "The crystal's structure or ground state is in some doubt; see the notes after the results.", "structure": {"cell": {"a": 3.649}, "sites": [["Fe", "4a", 0, 0, 0]], "relaxed_in": "r²SCAN", "starting_structure": "a measured one from the Crystallography Open Database"}, "values": {"conductivity_W_per_m_K": null}, "ground_state": {"method": "r²SCAN", "program": "our DFT code", "energy_above_hull_meV_per_atom": 102, "magnetic_order": "ferromagnetic"}, "notes_on_the_results": {"notes": ["No conductivity was calculated, since the Boltzmann equation needs every phonon to be real.", "There are imaginary modes at 1 of the 8 wavevectors that were calculated. The lowest calculated mode is 12i cm⁻¹ at q = (1/4, 1/4, 1/4). It moves the atoms mostly across the wavevector. So in r²SCAN the crystal would distort at 0 K, but that functional can invent such a mode in a magnetic metal. In our test it gave a stable ferromagnet (hcp Co) a mode of about 250i cm⁻¹ in two codes, where PBEsol has a real one at 266 cm⁻¹. The interpolation between the waves goes down to 72i cm⁻¹, which may be its own error.", "The remaining notes are on the crystal's structure and ground state.", "Another structure of this formula, a measured one (COD 9006587) in space group Im-3m, lies 102 meV per atom below the crystal."]}, "run_times": {"this_property": ["Our DFT code, r²SCAN single point, 4 runs (1 atom, spin-polarised): from 6 s (28×28×28 k-mesh) to 25 s (40×40×40 k-mesh) on 4 vCPUs (AMD EPYC), summing to 50 s.", "Our DFT code, r²SCAN single point, 8 runs (spin-polarised): from 19 s (2 atoms, 10,976 k-points) to 2.3 min (4 atoms, 16,000 k-points) on 16 vCPUs, summing to 7.2 min.", "phonopy, phonon spectrum and thermal properties from given force constants (1 atom): 2 s on 4 vCPUs (AMD EPYC).", "phonopy, phonon density of states from given force constants (1 atom): 2 s on 4 vCPUs (AMD EPYC).", "Together these used 2.0 vCPU-hours."]}}